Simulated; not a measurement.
{"formula": "V2Co2Ni5", "space_group": "P-1", "property": "altermagnetism and spin splitting", "method": {"name": "r²SCAN", "program": "dft", "known_error": "Its classing of a given order agreed with a second analysis for all 137 antiferromagnets in our tests, so it is as sure as the calculated order and structure."}, "notes": ["The remaining notes are on the crystal's structure and ground state.", "r²SCAN puts the magnetic metals Cr, Fe and Co too low in energy beside many of their compounds, so one that has been made can seem unstable, most of all where that element is among its competing phases.", "r²SCAN can give a metal moments that are too large, or that the real one lacks, and can choose the wrong order."], "values": {"is_altermagnet": false, "largest_spin_moment_within_a_sphere_μB": 1.67}, "structure": {"cell": {"a": 4.276, "b": 4.362, "c": 5.583, "alpha": 74.88, "beta": 82.3, "gamma": 81.26}, "sites": [["V", "2i", 0.1237, 0.5648, 0.7613], ["Co", "2i", 0.3298, 0.6811, 0.3262], ["Ni", "1a", 0, 0, 0], ["Ni", "2i", 0.2242, 0.1168, 0.5529], ["Ni", "2i", 0.4399, 0.2249, 0.1104]], "relaxed_in": "r²SCAN", "starting_structure": "a calculated one from the Alexandria database"}, "ground_state": {"method": "r²SCAN", "program": "dft", "energy_above_hull_meV_per_atom": 102, "magnetic_order": "antiferromagnetic"}, "notes_on_the_results": {"notes": ["In the calculated order, spins are opposed in all of the Co–V pairs at 2.42 Å and in all at 2.46 Å. The real crystal's pattern can be another.", "It isn't an altermagnet, since a translation takes one spin's atoms to the other's, which makes the two spins' bands the same at every k-point. None of the orders that were searched is one."]}}